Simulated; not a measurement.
{"formula": "Pt3Sb2", "space_group": "Ibam", "property": "Seebeck coefficient against doping and temperature", "of": {"carriers": "electrons"}, "method": {"name": "Boltzmann equation at a constant relaxation time, on HSE06's bands with spin–orbit coupling, as our own script fitted them to its levels and r²SCAN's", "program": "The DFT code and BoltzTraP2 26.3.1", "known_error": "In our tests on five undoped semimetals at 300 K, it had the wrong sign in two, and missed the measured coefficients by 8 to 79 μV/K, while it gave another, Fe₂VAl, a false gap of about 1 eV. In later tests with the DFT code on ScAs and WSi₂, whose bands overlap by over 1 eV, it had the right signs, and missed their small coefficients by up to 7 μV/K. Our only test on a doped crystal whose bands overlap by over 0.1 eV in r²SCAN was Cu₃SbSe₄, which is really a semiconductor, and there it missed measured coefficients by up to 370 μV/K."}, "notes": ["Each mass is that of one parabolic band with as many electrons and the same conductivity or Seebeck coefficient. Those are of the electrons alone, and count the undoped crystal's own among them.", "The values without an axis are for grains of all orientations side by side.", "While one sign of carrier conducts, the coefficient depends on how the relaxation time changes with energy, and not on its length. The second set of values has scattering in proportion to the density of states, which in doped crystals missed measurements by more, nearly always falling short, and sometimes had the wrong sign. Among undoped semimetals it had the measured sign in CoSi, NbP, NbAs, TaAs and ScAs, but on r²SCAN's bands not in Fe₂VAl.", "Doping only moves the Fermi level in the static crystal's bands, which is crude at 10²¹ per cm³. Phonon drag and polarons are left out, and whether the crystal can be so doped or so heated isn't calculated.", "The remaining notes are on the crystal's structure and ground state.", "A real form can lie above another if it is made at high pressure or temperature. DFT can also misrank two forms, as r²SCAN puts rutile above anatase, and hcp Co above bcc."], "caution": "Some of these results are doubtful; see the notes after them.", "structure": {"cell": {"a": 6.55, "b": 11.009, "c": 5.356}, "sites": [["Pt", "4a", 0, 0, 0.25], ["Pt", "8j", 0.1284, 0.3897, 0], ["Sb", "8j", 0.2399, 0.1542, 0]], "relaxed_in": "r²SCAN", "starting_structure": "a calculated one from the Materials Project"}, "values": {"seebeck_coefficient_microvolt_per_K": null}, "ground_state": {"method": "r²SCAN", "program": "dft", "energy_above_hull_meV_per_atom": 8, "magnetic_order": "none"}, "notes_on_the_results": {"notes": ["The interpolation misses further points by about 16 meV, which is more than our check allows. So the figures are only a guide, and aren't counted as this crystal's values.", "The bands are r²SCAN's, corrected by a fit to HSE06's own levels at 50 k-points. Near the edges the fit misses a point that is left out of it by about 13 meV, on average.", "The bands have an overlap of 1.75 eV, against an overlap of 1.49 eV in r²SCAN with spin–orbit coupling. A narrow gap or an overlap can change much with the method, and these results with it. HSE06 was made self-consistent on a thin k-mesh, which can widen a narrow gap by about 0.05 eV.", "Within 0.3 eV of their bottom, the conduction bands have minima at a point near k = (0.01, 0, 0.44) (2 valleys). Here k is in the reciprocal axes of the conventional cell. Valleys with a barrier of under 15 meV between them count as one.", "BoltzTraP2 interpolated the bands from 821 k-points that symmetry leaves distinct, and misses further points in and around the overlap by about 16 meV.", "If the real crystal has a gap, even HSE06 may leave it too narrow or closed, since the structure was relaxed without one, which can move the bonds that set it.", "The undoped crystal's own electrons and holes change the coefficient by 10 μV/K or more up to 10²¹ per cm³ at 300 K, up to 10²¹ at 600 K and up to 10²¹ at 900 K, and the second set's often at heavier doping and lower temperature too. Those values hang on the overlap, and on giving electrons and holes the same relaxation time.", "The undoped values hang on the overlap, and the coefficient above all on the assumption that electrons and holes have the same relaxation time. At 300 K the two sets disagree even in its sign, so the bands alone don't settle it.", "The highest power factor is sought among the dopings of 10¹⁷ to 10²¹ per cm³ that give the coefficient the carriers' own sign, and leave the Fermi level within 0.5 eV of the overlap. At 300, 600 and 900 K its coefficient is under 100 μV/K in size, so the carriers' own conduction of heat would leave a poor thermoelectric.", "The remaining notes are on the crystal's structure and ground state.", "The crystal lies 8 meV per atom above another structure of this formula, one from our own calculations in space group R32."]}, "run_times": {"this_property": ["r²SCAN+SOC single point with band energies, 13 runs (10 atoms, 256 k-points): from 36 s (bands at 65 k-points) to 55 s (bands at 87 k-points) on 16 vCPUs (AMD EPYC), summing to 9.6 min.", "Gaussian-process model of a hybrid's correction to the bands, 4 runs: 1 to 3 s each on 4 vCPUs (AMD EPYC), summing to 8 s.", "HSE06+SOC single point with band energies, 4 runs (10 atoms, 3×3×3 k-mesh, light settings): from 7.8 min to 14 min (both of those: bands at 9 k-points) on 16 vCPUs (AMD EPYC), summing to 41 min.", "BoltzTraP2, band interpolation and Boltzmann transport (10 atoms, 13 bands, 821 irreducible k-points): 32 s on 4 vCPUs (AMD EPYC).", "BoltzTraP2, band interpolation and search for valleys (10 atoms, 13 bands, 821 irreducible k-points): 26 s on 4 vCPUs (AMD EPYC).", "Together these used 14 vCPU-hours."]}}